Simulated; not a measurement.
{"formula": "Sc4CuGa3", "space_group": "Pmm2", "property": "Bader charges", "method": {"name": "r²SCAN, with Bader's analysis of the density", "program": "our DFT code", "known_error": "In our tests on over 100 crystals, our DFT code's and VASP's mean charges of an element differed by 0.01 e in the median, and by about 0.3 e at most, in perchlorates, where our DFT code's match a calculation with all the electrons."}, "notes": ["Sites are numbered by element in the order of the structure's list, and are given only where an element's atoms differ by 0.05 e or more.", "A Bader charge is not an oxidation state: in a salt it's usually smaller, and in an alloy it also counts how the atoms share the space.", "Our own script averages the atoms' charges, and gives any maximum of the density on a bond between two like atoms of a non-metal or metalloid to those atoms.", "Electrons between the atoms, as in an electride, count as an atom's unless the density has a maximum there."], "caution": "The crystal's structure or ground state is in some doubt; see the notes after the results.", "structure": {"cell": {"a": 3.506, "b": 4.137, "c": 10.479}, "sites": [["Sc", "1a", 0, 0, 0], ["Sc", "1b", 0, 0.5, 0.3105], ["Sc", "1c", 0.5, 0, 0.5147], ["Sc", "1d", 0.5, 0.5, 0.8029], ["Cu", "1a", 0, 0, 0.7302], ["Ga", "1b", 0, 0.5, 0.5847], ["Ga", "1c", 0.5, 0, 0.233], ["Ga", "1d", 0.5, 0.5, 0.081]], "relaxed_in": "r²SCAN", "starting_structure": "a calculated one from the Alexandria database"}, "values": {"mean_charges_e": {"Sc": 1.45, "Cu": -1.49, "Ga": -1.44}, "charges_of_unlike_sites_e": {"Sc1": 1.42, "Sc2": 1.42, "Sc3": 1.47, "Sc4": 1.49, "Ga1": -1.55, "Ga2": -1.38, "Ga3": -1.39}, "mean_basin_volumes_Å3": {"Sc": 12.7, "Cu": 23.8, "Ga": 25.8}}, "ground_state": {"method": "r²SCAN", "program": "our DFT code", "energy_above_hull_meV_per_atom": 53, "magnetic_order": "ferromagnetic", "kind_of_order_is_decided_in_this_method": false}, "notes_on_the_results": {"notes": ["The remaining notes are on the crystal's structure and ground state.", "Another structure of this formula, one from Alexandria in space group R-3m, lies 5 meV per atom below the crystal.", "The magnetic order is undecided, since a rougher run with opposed spins, which are slight within the atomic spheres, ended near or below parallel spins and wasn't followed up. DFT often gives a metal weak moments that the real one lacks, so this one's may not be real."]}, "run_times": {"this_property": ["Our DFT code, r²SCAN single point with Bader charges (8 atoms, 560 k-points, spin-polarised): 55 s on 16 vCPUs (Intel Xeon)."]}}